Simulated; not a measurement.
{"formula": "V3Ni6Ga", "space_group": "P2_1/m", "property": "orbital make-up of the electronic states", "method": {"name": "r²SCAN, with Löwdin's projections of the states", "program": "our DFT code", "known_error": "In our tests on 61 crystals, our DFT code and VASP agreed within 0.05 eV on a centre and 1 point on a share nine times in ten, but another choice of orbitals often changes a share by 10 to 60% of itself, and typically moves a centre by 0.1 eV, or by 0.3 for an early metal's d and 0.7 for a metal's p."}, "notes": ["Our DFT code projects the states on free atoms' orbitals, made orthogonal by Löwdin's method, and our own script averages over energy, so counts and shares are approximate.", "A shell's centre is the mean energy of the middle 80% of its filled states, over all its element's atoms, and its marks are the means around their 10% and 90% points. Its count includes its share of the bonds, so a formally empty shell has one too.", "Energies are from the Fermi level, and states are counted down to −12 eV, or −17 for V 3d, Ga 4s and Ga 4p. A shell may have gaps between its marks, so its centre is a mean and needn't be a level. Weight in a distant band can pull a mark far out, and the centre too.", "Densities of states are of both spins, and are converged to about 5%, except beside narrow peaks and in dips. Those at the Fermi level are averaged over about 0.1 eV, so beside a steep edge they take in its tail.", "The rest of the states lies in shells that aren't named, such as most elements' outer s, or in no orbital, as between the atoms. Most metals' empty p shells aren't projected on, so their neighbours' counts and shares take in part of that weight."], "caution": "The crystal's structure or ground state is in some doubt; see the notes after the results.", "values": {"filled_shells": {"V 3d": {"electrons_per_atom": 4.0, "centre_eV": -2.14, "lower_mark_eV": -4.3, "upper_mark_eV": -0.4}, "Ni 3d": {"electrons_per_atom": 8.8, "centre_eV": -2.31, "lower_mark_eV": -3.9, "upper_mark_eV": -0.9}, "Ga 4s": {"electrons_per_atom": 1.2, "centre_eV": -7.54, "lower_mark_eV": -10.6, "upper_mark_eV": -2.6}, "Ga 4p": {"electrons_per_atom": 2.6, "centre_eV": -4.41, "lower_mark_eV": -8.1, "upper_mark_eV": -1.2}}, "states_at_the_fermi_level_per_eV_per_atom": 0.79, "mean_states_per_eV_per_atom_in_ranges_from_the_fermi_level": {"−1.5 to 0 eV": 1.29, "−0.3 to 0 eV": 0.8, "0 to 0.3 eV": 0.79, "0 to 1.5 eV": 0.84}, "shares_at_the_fermi_level_percent": {"Ni 3d": 48, "V 3d": 43, "Ga 4p": 2, "the rest": 6}, "states_at_the_fermi_level_per_eV_per_atom_of_its_element": {"V 3d": 1.14, "Ni 3d": 0.63, "Ga 4s": 0.038, "Ga 4p": 0.18}}, "structure": {"cell": {"a": 7.997, "b": 3.567, "c": 8.013, "beta": 90.06}, "sites": [["V", "2e", 0.0516, 0.25, 0.401], ["V", "2e", 0.2523, 0.25, 0.0015], ["V", "2e", 0.8493, 0.25, 0.7893], ["Ni", "2e", 0.1478, 0.25, 0.7069], ["Ni", "2e", 0.3584, 0.25, 0.3032], ["Ni", "2e", 0.5514, 0.25, 0.9017], ["Ni", "2e", 0.6565, 0.25, 0.1858], ["Ni", "2e", 0.7424, 0.25, 0.4908], ["Ni", "2e", 0.9517, 0.25, 0.097], ["Ga", "2e", 0.4421, 0.25, 0.618]], "relaxed_in": "r²SCAN", "starting_structure": "a calculated one from the Alexandria database"}, "ground_state": {"method": "r²SCAN", "program": "our DFT code", "energy_above_hull_meV_per_atom": 41, "magnetic_order": "antiferromagnetic"}, "notes_on_the_results": {"notes": ["Within 1.5 eV of the Fermi level the density of states, per eV and atom and averaged over about 0.1 eV, is highest (2.28) at the lower end of that range. Within 1.5 eV of the Fermi level it is lowest (0.75) at the upper end of that range.", "The remaining notes are on the crystal's structure and ground state.", "DFT often gives a metal weak moments that the real one lacks, so this one's may not be real."]}, "run_times": {"this_property": ["Our DFT code, r²SCAN single point with density of states (40 atoms, 150 k-points, 648-point k-mesh for the density of states, spin-polarised): 7.3 min on 16 vCPUs (AMD EPYC)."]}}